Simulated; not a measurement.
{"formula": "ZnAl2Se4", "space_group": "I-4", "property": "point defect", "of": {"defect": "Si on Al's site", "site": ["Al", "2c", 0, 0.5, 0.25]}, "method": {"name": "r²SCAN supercell at one k-point, searched from several starting structures in PBEsol, corrected for its size, and set against HSE06's band edges", "program": "VASP 6.6.1, with our DFT code for the band edges and the permittivity, and pydefect 0.10.1 for the correction"}, "notes": ["The remaining notes are on the crystal's structure and ground state.", "The gap in r²SCAN is typically 20 to 30% too narrow, by our tests."], "caution": "Some of these results are doubtful; see the notes after them.", "structure": {"cell": {"a": 5.571, "c": 10.909}, "sites": [["Zn", "2a", 0, 0, 0], ["Al", "2b", 0, 0, 0.5], ["Al", "2c", 0, 0.5, 0.25], ["Se", "8g", 0.2385, 0.2511, 0.6313]], "relaxed_in": "r²SCAN", "starting_structure": "a measured one from the Crystallography Open Database"}, "values": {"host_band_gap_eV": 3.3, "stable_charges": null, "transition_levels": [{"charges": "+1/0", "above_valence_band_eV": null, "below_conduction_band_eV": null}, {"charges": "0/-1", "above_valence_band_eV": null, "below_conduction_band_eV": null}], "formation_energy_with_fermi_level_at_valence_band_top_eV": {"+1": -1.17, "0": null, "-1": 4.33, "-2": 8.11}, "formation_energy_with_fermi_level_in_mid_gap_eV": null, "growth_for_these_energies": {"favours_the_defect": "most", "chemical_potentials_from_elements_at_0_K_eV": {"Si": 0.0, "Al": -1.46}, "in_equilibrium_with": ["elemental Si", "solid ZnSe from the Materials Project", "solid SiSe₂ from the Materials Project"]}, "unpaired_electrons": {"+1": 0, "0": 1, "-1": 0}}, "ground_state": {"method": "r²SCAN", "program": "our DFT code", "energy_above_hull_meV_per_atom": 0, "magnetic_order": "none"}, "notes_on_the_results": {"notes": ["Charges from +1 to −3 were calculated, in a supercell of 56 atoms whose images lie 11.1 Å apart. There, at one mean-value k-point, away from Γ, VASP relaxed 19 defect structures with PBEsol, and then, with r²SCAN, the best at each charge that the defect held. A relaxation stops, often at its first step in the second functional, once it is predicted to gain under 4 meV more in the first or 8 meV in the second, and that gain is counted. One that runs out of steps may have up to 50 meV left. The size correction (after Kumagai and Oba) uses a static permittivity of 8.3 to 8.4 by axis. Of two sites it is on the one that is lowest at a charge of +1, by 0.05 eV in PBEsol. Its other charges were started only there, and on another site its levels may differ.", "Aligned by the mean electrostatic potential, HSE06's valence-band top lies 0.33 eV below r²SCAN's, and its conduction-band bottom 0.10 eV above r²SCAN's, whose gap is 2.87 eV with the supercell's settings. Unless it is said below, a deep level stays put while those edges move, so its depth changes by that edge's shift.", "The charges' crossing (+1/−1) lies 2.75 eV above the valence-band top.", "At a charge of +1, it has 4 Se at 2.31 Å, where Al had 4 Se at 2.40 Å. At a charge of −1, it has 3 Se at 2.38 to 2.42 Å and 1 Al at 2.66 Å, where Al had 4 Se at 2.40 Å (of which 1 Se is now 3.82 Å away), and lies 1.5 Å off the site. At a charge of 0 the defect has the localised electron. 28% of its orbital is on one Si, with 58% in all on four Se nearby. The Si's 4 bonds to Se, of 2.31 Å, lengthen by between 0.10 and 0.17 Å.", "The following capture's numbers are only for information, and aren't settled, since the energy of one of its two charges isn't. At a charge of 0 the defect can capture a hole from the valence-band top, which frees 2.52 eV. The atoms then move, by 4.0 amu^½ Å in mass-weighted distance, and give 0.73 eV to phonons, so the emission peaks at 1.80 eV. Of that relaxation, 0.09 eV is the correction for the cell's size, mostly for the ions' polarisation beyond it. The motion and its forces are only those within the cell. By the forces that set off that motion, the phonons' mean energy is 25 meV, and so the Huang–Rhys factor is 30. That makes the band 0.31 eV wide at half its height in the cold, and 0.47 eV at 300 K. The two states' parabolas cross 1.1 eV up, which is the classical barrier to capture without light. Any error in HSE06's gap passes into these energies.", "At a charge of 0 the electron is loosely trapped. In our tests such ones came out up to 1.1 eV deeper than in HSE06, so that charge's energy and levels aren't settled. That charge may be the lowest in mid-gap, so the energy there isn't settled.", "These numbers aren't settled, and are only for information. The charges that came out stable are +1, 0 and −1. With the Fermi level at the valence-band top, the formation energy came out at 1.36 eV at a charge of 0. A localised carrier's energy is from an orbital of the distorted cell without it, and moves with its band edge from r²SCAN to HSE06. Counted from the valence-band top, the runs put the level (+1/0) at 2.52 eV and the level (0/−1) at 2.97 eV. In mid-gap the formation energy came out at 0.48 eV.", "With the Fermi level at the valence-band top, the formation energy is 12.19 eV at a charge of −3. By these runs that charge is never stable, and in a larger cell the defect may not keep it.", "With the Fermi level less than 1.17 eV above the valence-band top its energy is below zero, so it would form until it had pushed the Fermi level back.", "Only the nearest neighbours are listed, so longer bonds may be left out. HSE06 often makes so wide a gap too narrow, by a few tenths of an eV or, in the widest, by over 2 eV, so levels may lie further from one edge or both than is given, and one just inside the true gap may be missed. The edges' error also passes into the formation energies of charged states, and of those with a shallow or localised carrier.", "The remaining notes are on the crystal's structure and ground state.", "Only estimates put some other structures of this formula higher, so one may still be lower. They rest partly on a stored DFT result in our DFT code's r²SCAN+rVV10, shifted by a fit to the scale of our DFT code's r²SCAN, and partly on a structure that a learned potential relaxed, and DFT didn't."], "on_the_method": {"known_error": "Twenty donors' levels were 0.15 eV from measured ones on average, but the seven deeper than 0.1 eV were 0.4 off and the worst 1.4; formation energies were 0.5 eV off for Schottky and Frenkel pairs, nearly all in halides, and a like calculation of neutral oxygen vacancies was 0.8 eV off."}}, "run_times": {"this_property": ["Our DFT code, r²SCAN single point (7 atoms, 4×4×4 k-mesh): 7 s on 4 vCPUs (Intel Xeon 6975P-C).", "Our DFT code, HSE06 single point with band energies (7 atoms, 4×4×4 k-mesh, bands at 2 k-points): 39 s on 16 vCPUs (Intel Xeon).", "Our DFT code, r²SCAN single point with band energies (7 atoms, 128 k-points, bands at 4 k-points): 8 s on 4 vCPUs (Intel Xeon 6975P-C).", "Our DFT code, r²SCAN DFPT Γ-point phonons, permittivity and Born charges with their ground state (7 atoms, 5×5×5 k-mesh, further k-points of its own for the field's response): 28 s on 16 vCPUs (AMD EPYC).", "pydefect, finite-size charge corrections, 24 runs: 1 to 4 s each on 4 vCPUs (AMD EPYC), summing to 53 s.", "Its runs, timed or not, include those on the perfect crystal, and any on an element, but not those behind its hull of competing phases."]}}